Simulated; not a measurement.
{"formula": "Ta4MnGe", "space_group": "P4/mcc", "property": "relaxed structure and formation energy", "method": {"name": "r²SCAN", "program": "dft", "known_error": "On magnetic metals in our tests, it missed measured formation enthalpies by 0.08 eV per atom and volumes by 2% on average. Its competing phases and elements may have used any of our builds. Put on one zero, their energies agreed within 0.13 meV per atom in nine of ten, but about one magnetic run in fifty ended in another state."}, "notes": ["A learned potential took the relaxation's first steps, and DFT finished it. No distortion of lower symmetry was looked for, except any that an order of spins or orbitals brings, so the crystal may be unstable against one.", "The values with spin–orbit coupling rest on a further run, with no atom moved and the spins started along c. All the others leave it out.", "The hull is built from a list of measured and predicted phases of these elements, in the same method. Most of those were relaxed by a learned potential and then loosely by DFT, which in a few left the potential's cell as it was.", "In our tests the cohesive energies of 22 transition metals missed by 0.4 eV per atom on average, and a compound carries its elements' errors in proportion.", "The states at the Fermi level are averaged over about 0.1 eV.", "The formation energy is relative to bcc Ta, antiferromagnetic δ-Mn (lower in r²SCAN than its usual form) and diamond Ge.", "Our list of phases has no other structure of this formula, so none was compared.", "r²SCAN can give a metal moments that are too large, or that the real one lacks, and can choose the wrong order."], "values": {"formation_energy_eV_per_atom": -0.18, "energy_above_hull_meV_per_atom": 83, "cohesive_energy_eV_per_atom": 6.67, "band_gap_eV": 0.0, "states_at_fermi_level_per_eV_per_atom": 0.67, "unenhanced_sommerfeld_coefficient_mJ_per_K2_per_mol_of_atoms": 1.59, "density_g_per_cm3": 14.19, "volume_Å3_per_atom": 16.6, "magnetic_order": "antiferromagnetic", "kind_of_order_is_decided_in_this_method": true, "net_moment_μB_per_formula_unit": 0.0, "formation_energy_with_spin_orbit_eV_per_atom": -0.189, "band_gap_with_spin_orbit_eV": 0.0, "states_at_fermi_level_with_spin_orbit_per_eV_per_atom": 0.66, "dimensions_of_bonding": 3, "is_polar": false, "nearest_neighbours_Å": {"Ge–Ge": 2.55, "Mn–Mn": 2.55, "Ta–Mn": 2.6}, "neighbours": {"Ta": "2 Mn at 2.60 Å, 2 Ge at 2.75 Å and 11 Ta at 2.82 to 3.44 Å", "Mn": "2 Mn at 2.55 Å and 8 Ta at 2.60 Å", "Ge": "2 Ge at 2.55 Å and 8 Ta at 2.75 Å"}, "lowest_mixture_of_other_formulas": [{"formula": "Ta3Ge", "space_group": "P4_2/n", "share_of_atoms": 0.667, "formation_energy_eV_per_atom": -0.329, "structure_is_from": "the Materials Project"}, {"formula": "TaMn", "space_group": "Pm-3m", "share_of_atoms": 0.333, "formation_energy_eV_per_atom": -0.131, "structure_is_by_analogy": true}], "energy_above_that_mixture_meV_per_atom": 83}, "structure": {"cell": {"a": 6.248, "c": 5.104}, "sites": [["Ta", "8m", 0.1491, 0.3309, 0], ["Mn", "2a", 0, 0, 0.25], ["Ge", "2c", 0.5, 0.5, 0.25]], "relaxed_in": "r²SCAN", "before_relaxation": {"source": "a calculated one from the Alexandria database", "space_group": "P4/mcc", "cell": {"a": 6.254, "c": 5.147}, "sites": [["Ta", "8m", 0.1487, 0.3277, 0], ["Mn", "2a", 0, 0, 0.25], ["Ge", "2c", 0.5, 0.5, 0.25]]}}, "run_times": {"relaxation_and_ground_state": ["The learned potential PET-OMat, first guess at the structure, which DFT may not use (12 atoms): 7 s on 4 vCPUs (Intel Xeon).", "r²SCAN single point, 8 runs (12 atoms): from 12 s (48 k-points, spin-polarised) to 38 s (250 k-points, spin-polarised, light settings) on 4 vCPUs (AMD EPYC), summing to 2.9 min.", "r²SCAN single point, 12 runs (spin-polarised): from 12 s (24 atoms, 90 k-points, light settings) to 51 s (24 atoms, 128 k-points, light settings) on 16 vCPUs, summing to 4.8 min.", "r²SCAN relaxation, 2 runs (spin-polarised, 6 steps): 16 s (12 atoms, 180 k-points) and 20 s (24 atoms, 90 k-points) on 16 vCPUs (AMD EPYC).", "r²SCAN single point with band energies (24 atoms, 216 k-points, bands at 69 k-points, spin-polarised): 34 s on 16 vCPUs (AMD EPYC).", "r²SCAN single point with density of states (24 atoms, 54 k-points, 432-point k-mesh for the density of states, spin-polarised): 28 s on 16 vCPUs (AMD EPYC).", "r²SCAN+SOC single point with density of states (24 atoms, 54 k-points, 432-point k-mesh for the density of states): 66 s on 16 vCPUs (AMD EPYC).", "Together these used 2.2 vCPU-hours."]}}